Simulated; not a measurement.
{"formula": "SrBi2Ta2O9", "space_group": "Cmc2_1", "property": "a dopant's or impurity's charge states, levels and formation energy", "of": {"defect": "Ni on Sr's site"}, "series": ["Guests on Sr's site in SrBi2Ta2O9 (Cmc2_1)", "Ni on Sr's site in different crystals"], "results": {"r²SCAN": {"method": {"name": "r²SCAN supercell at one k-point, searched from several starting structures in PBEsol, corrected for its size, and set against HSE06's band edges", "program": "VASP 6.6.1 for the supercells and the alignment of the band edges, and our DFT code for the host's permittivities, gap in HSE06 and competing phases, with our own scripts for the search, the relaxations and the size correction", "known_error": "As it's run here, against 45 measured levels of 3d metals on a site (19 in Si or Ge), this method was 0.21 eV off on average, or 17% of the gap (101% at worst), and mostly too high, where guessing mid-gap is 24% off. Any that it didn't find in the gap (8) count as at its edge. That missed our pass mark, since it often mistook the change from one guest to another. As it's run here, 30 levels of 3d metals were 0.19 eV from measured ones on average, or 22% of their mean depth, and mostly too high. Any that it didn't find in the gap (1) count as at its edge. The tests of the method as it's run here weren't blind: the calculation, and our rules for which values count, were refined after results on those cases had been seen, though nothing was fitted to them. With earlier builds and no larger supercell, a blind test passed our mark on 28 levels of Ti to Cu, nearly all in tetrahedral semiconductors, whose depths were 0.18 eV from measured ones on average (21% of the mean depth), though both in gaps of over 3.5 eV were 0.8 eV too high. Formation energies were checked only for 8 interstitial 3d metals in Si, and were 0.43 eV (16%) from measured ones on average, and mostly too low.", "formation_energies": "They are VASP's, and aren't shifted to our DFT code's, since no repeat in that code gave one. Only one of the host's elements is set by our DFT code's formation energy of the host. VASP's PAW files here are lighter, and on 247 binary compounds such files' formation energies differed from our DFT code's by 2% on average, but by up to 0.6 eV an ion in oxides."}, "values": {"stable_charges": null, "transition_levels": null, "formation_energy_with_fermi_level_at_valence_band_top_eV": null, "formation_energy_with_fermi_level_in_mid_gap_eV": null}}, "HSE06": {"method": {"name": "HSE06 supercell at one k-point, with the atoms relaxed from where r²SCAN left them after a search in PBEsol, and corrected for its size", "program": "Our DFT code, after the semilocal runs in VASP 6.6.1, with our own scripts for the search, the relaxations and the size correction", "known_error": "As it's run here, against 45 measured levels of 3d metals on a site (19 in Si or Ge), this method was 0.18 eV off on average, or 16% of the gap (101% at worst), where guessing mid-gap is 24% off. Any that it didn't find in the gap (7) count as at its edge. That missed our pass mark, since it often mistook the change from one guest to another. As it's run here, 30 levels of 3d metals were 0.18 eV from measured ones on average, or 21% of their mean depth. Any that it didn't find in the gap (5) count as at its edge. The tests of the method as it's run here weren't blind: the calculation, and our rules for which values count, were refined after results on those cases had been seen, though nothing was fitted to them."}, "values": {"stable_charges": null, "transition_levels": null}}, "DD-RSH-CAM": {"method": {"name": "DD-RSH-CAM supercell at one k-point, with the atoms relaxed from where r²SCAN left them after a search in PBEsol, and corrected for its size", "program": "Our DFT code, after the semilocal runs in VASP 6.6.1, with our own scripts for the search, the relaxations and the size correction", "known_error": "As it's run here, against 42 measured levels of 3d metals on a site (19 in Si or Ge), this method was 0.23 eV off on average, or 19% of the gap (89% at worst), where guessing mid-gap is 24% off. Any that it didn't find in the gap (7) count as at its edge. That missed our pass mark, since it often mistook the change from one guest to another. It gave no value for 3 more. As it's run here, 27 levels of 3d metals were 0.44 eV from measured ones on average, or 51% of their mean depth. We count that as a miss. Any that it didn't find in the gap (7) count as at its edge. It gave no value for 3 more, which may be the harder ones. The tests of the method as it's run here weren't blind: the calculation, and our rules for which values count, were refined after results on those cases had been seen, though nothing was fitted to them."}, "values": {"stable_charges": null, "transition_levels": null}}}, "explaining_quantities": {"about": "These are for the first supercell, and the charges that came out stable, except those whose energy is only an estimate. Each functional relaxes from the last one's structure, and stops once it's predicted to gain under 8 meV more (16 in r²SCAN, after its first step), so distances may be a few hundredths of an Å off its own minimum, or still the last one's. One k-point can split bonds that should be equal, by as much as 6% for a soft centre in a narrow gap, and so a splitting of that size doesn't show a real distortion. A guest's move off its site may be false too. Orbitals are Kohn–Sham ones at the supercell's one k-point, which misses the band edges, and count from that functional's own valence-band top with no correction for the cell's charge, so they aren't transition levels. The nearest atoms needn't all be bonded.", "host_band_edges_on_r²SCAN's_structure_with_the_mean_potentials_aligned": {"r²SCAN": {"valence_band_top_eV": 0.0, "conduction_band_bottom_eV": 2.92}, "HSE06": {"valence_band_top_eV": -0.57, "conduction_band_bottom_eV": 3.2}}, "r²SCAN": {"moments_and_shares": "within VASP's atomic spheres", "nearest_atoms_of_the_replaced_atom_Å": {"O": [2.53, 2.58, 2.58, 2.61, 2.61, 2.7, 2.78, 2.78, 2.88, 3.0, 3.0, 3.03]}, "by_charge": {"+2": {"is_settled": false, "nearest_atoms_Å": {"O": [1.82, 1.9, 1.9, 1.91, 1.91, 3.17, 3.23, 3.6], "Ta": [2.81, 2.81], "Sr": [3.31, 3.35]}, "guest_off_its_site_Å": 1.16, "largest_move_of_a_host_atom_Å": 0.33, "the_cell's_moment_μB": 0, "highest_filled_orbital": {"eV": -0.01, "percent_on_the_guest": 0}, "lowest_empty_orbital": {"eV": 0.23, "percent_on_the_guest": 53}}, "+1": {"is_settled": false, "nearest_atoms_Å": {"O": [1.91, 1.92, 1.92, 1.92, 1.99, 3.18, 3.25, 3.56], "Ta": [2.79, 2.79], "Sr": [3.32, 3.34]}, "guest_off_its_site_Å": 1.1, "largest_move_of_a_host_atom_Å": 0.32, "the_cell's_moment_μB": 1, "highest_filled_orbital": {"eV": -0.02, "percent_on_the_guest": 0}, "lowest_empty_orbital": {"eV": 0.98, "percent_on_the_guest": 52}}, "0": {"is_settled": false, "nearest_atoms_Å": {"O": [1.99, 2.01, 2.02, 2.09, 2.91, 2.95, 3.01, 3.06], "Ta": [2.78, 3.01, 3.41], "Sr": [3.31]}, "guest_off_its_site_Å": 0.87, "largest_move_of_a_host_atom_Å": 0.32, "the_cell's_moment_μB": 2, "moment_on_the_guest_μB": 1.61, "highest_filled_orbital": {"eV": 0.18, "percent_on_the_guest": 59}, "lowest_empty_orbital": {"eV": 2.63, "percent_on_the_guest": 85}}, "-1": {"is_settled": false, "nearest_atoms_Å": {"O": [1.93, 1.98, 2.12, 2.13, 3.17, 3.2, 3.39], "Sr": [2.76], "Ta": [2.88, 2.91, 2.98, 3.01]}, "guest_off_its_site_Å": 1.37, "largest_move_of_a_host_atom_Å": 0.22, "the_cell's_moment_μB": 1, "moment_on_the_guest_μB": 0.9, "highest_filled_orbital": {"eV": 2.48, "percent_on_the_guest": 90}, "lowest_empty_orbital": {"eV": 3.39, "percent_on_the_guest": 0}}}}, "HSE06": {"moments_and_shares": "Hirshfeld's and Voronoi's, in our DFT code", "nearest_atoms_of_the_replaced_atom_Å": {"O": [2.52, 2.58, 2.58, 2.59, 2.59, 2.69, 2.78, 2.78, 2.88, 2.96, 2.96, 3.04]}, "by_charge": {"+1": {"is_settled": false, "nearest_atoms_Å": {"O": [1.89, 1.89, 1.9, 1.9, 1.98, 3.19, 3.26, 3.59], "Ta": [2.76, 2.76], "Sr": [3.3, 3.34]}, "guest_off_its_site_Å": 1.14, "largest_move_of_a_host_atom_Å": 0.33, "the_cell's_moment_μB": 1, "moment_on_the_guest_μB": 0.89, "highest_filled_orbital": {"eV": -0.01, "percent_on_the_guest": 0}, "lowest_empty_orbital": {"eV": 2.2, "percent_on_the_guest": 48}}, "0": {"is_settled": false, "nearest_atoms_Å": {"O": [2.0, 2.01, 2.02, 2.09, 2.91, 2.92, 2.96, 3.04], "Ta": [2.78, 3.0, 3.39], "Sr": [3.31]}, "guest_off_its_site_Å": 0.85, "largest_move_of_a_host_atom_Å": 0.32, "the_cell's_moment_μB": 2, "moment_on_the_guest_μB": 1.72, "highest_filled_orbital": {"eV": -0.01, "percent_on_the_guest": 0}, "lowest_empty_orbital": {"eV": 4.13, "percent_on_the_guest": 8}}, "-1": {"is_settled": false, "nearest_atoms_Å": {"O": [1.96, 2.01, 2.13, 2.14, 3.12, 3.14, 3.35], "Sr": [2.77], "Ta": [2.88, 2.91, 2.98, 3.0]}, "guest_off_its_site_Å": 1.33, "largest_move_of_a_host_atom_Å": 0.19, "the_cell's_moment_μB": 1, "moment_on_the_guest_μB": 0.92, "highest_filled_orbital": {"eV": 1.78, "percent_on_the_guest": 85}, "lowest_empty_orbital": {"eV": 4.27, "percent_on_the_guest": 0}}}}}, "structure": {"host": {"relaxed_in": "r²SCAN", "relaxed_by": "our DFT code", "cell": {"a": 25.143, "b": 5.553, "c": 5.558}, "sites": [["Sr", "4a", 0, 0.2478, 0], ["Bi", "8b", 0.1999, 0.2819, 0.0875], ["Ta", "8b", 0.0833, 0.2521, 0.4973], ["O", "4a", 0, 0.2068, 0.4833], ["O", "8b", 0.0675, 0.4914, 0.7453], ["O", "8b", 0.0836, 0.0127, 0.2263], ["O", "8b", 0.1567, 0.317, 0.4776], ["O", "8b", 0.2503, 0.0204, 0.2961]], "starting_structure": "a measured one from the Crystallography Open Database"}, "defect_in_r²SCAN": {"supercell_vectors_Å": [[0.0, 0.0, -11.117], [0.0, 11.105, -5.558], [12.571, -2.776, 0.0]], "the_16_nearest_atoms_from_the_guest_by_charge_Å": {"+2, not settled": [["O", 0.0, 1.82, -0.07], ["O", -1.42, 0.22, 1.24], ["O", 1.43, 0.22, 1.24], ["O", 1.45, 0.14, -1.24], ["O", -1.46, 0.14, -1.24], ["Ta", -2.25, 1.69, -0.01], ["Ta", 2.25, 1.69, -0.01], ["O", 0.0, -1.43, 2.83], ["O", 0.0, -1.42, -2.9], ["Sr", 0.0, 1.69, -2.85], ["Sr", 0.0, 1.7, 2.88], ["O", -2.16, -2.53, 1.36], ["O", 2.17, -2.53, 1.36], ["Ta", -2.04, -1.18, -2.76], ["Ta", 2.05, -1.18, -2.76], ["Ta", -2.03, -1.17, 2.78]], "+1, not settled": [["O", -1.43, 0.25, 1.25], ["O", 1.43, 0.25, 1.25], ["O", 1.44, 0.17, -1.26], ["O", -1.44, 0.17, -1.26], ["O", 0.0, 1.99, -0.07], ["Ta", -2.17, 1.75, -0.01], ["Ta", 2.17, 1.74, -0.01], ["O", 0.0, -1.39, 2.86], ["O", 0.0, -1.39, -2.94], ["Sr", 0.0, 1.74, -2.82], ["Sr", 0.0, 1.75, 2.85], ["O", -2.17, -2.48, 1.36], ["O", 2.17, -2.48, 1.36], ["Ta", -2.04, -1.12, -2.75], ["Ta", 2.04, -1.12, -2.75], ["Ta", -2.02, -1.11, 2.77]], "0, not settled": [["O", 0.51, 0.05, 1.93], ["O", 0.51, -1.85, -0.59], ["O", -1.68, -0.93, 0.63], ["O", -1.08, 1.66, 0.66], ["Ta", -1.65, 0.4, 2.2], ["O", -1.16, 1.72, -2.05], ["O", -1.65, -1.13, -2.17], ["O", 2.25, 1.83, 0.78], ["Ta", -1.63, -2.45, -0.66], ["O", 2.83, -0.96, 0.68], ["Sr", 0.52, -2.43, 2.19], ["Ta", 2.65, 0.4, 2.12], ["O", 2.21, 1.74, -2.04], ["Ta", -1.54, 3.1, -0.65], ["O", 0.52, 3.46, -0.69], ["Ta", 2.62, -2.36, -0.62]], "-1, not settled": [["O", 0.02, -1.52, -1.19], ["O", 0.02, 0.85, 1.79], ["O", -2.1, -0.2, 0.25], ["O", 2.11, -0.2, 0.26], ["Sr", 0.03, -1.85, 2.05], ["Ta", -2.08, -1.74, -0.97], ["Ta", 2.13, -1.74, -0.97], ["Ta", -2.1, 1.07, 1.84], ["Ta", 2.14, 1.07, 1.83], ["O", -1.77, 2.57, 0.55], ["O", 1.81, 2.57, 0.55], ["O", -2.18, -0.52, -2.55], ["O", 2.22, -0.52, -2.55], ["O", -1.66, -3.01, 0.47], ["O", 1.71, -3.01, 0.47], ["O", -1.67, 2.37, -2.32]]}}}, "notes": {"on all the methods": ["Charges from +2 to −2 were calculated, in a supercell of 112 atoms whose images lie 11.1 Å apart. There, at one mean-value k-point, away from Γ, VASP relaxed 54 defect structures with PBEsol, and then, with r²SCAN, the best at each charge that the defect held. A relaxation stops, often at its first step in the second functional, once it is predicted to gain under 4 meV more in the first or 8 meV in the second (16 after its first step), and that gain is counted. One that runs out of steps may have up to 50 meV left. The size correction (after Kumagai and Oba) uses a static permittivity of 66 to 85 by axis.", "An electron that might trap itself beside it wasn't sought.", "Every value leaves out spin–orbit coupling, which in r²SCAN narrows the host's gap by 0.02 eV (1%).", "The host was relaxed with its symmetry kept. On a coarser k-mesh that both codes took, VASP's gap with the supercell's PAW files differs from our DFT code's in HSE06 by −0.061 eV (−1.6%), and in DD-RSH-CAM by −0.062 eV (−1.4%). The conduction-band bottom is set by our DFT code's gap, so depths below it from VASP's cells would change by as much against VASP's own.", "DD-RSH-CAM's share of exact exchange comes from the electronic permittivity in r²SCAN, and wasn't made self-consistent. Fitted to the screening in the random-phase approximation on r²SCAN's bands, its inverse range is 1.40 Å⁻¹.", "The search can miss a lower structure. In the quickest 59 settled defects of a random sample, twelve further random starting structures at each charge that they held lowered the least energy at some Fermi level by over 0.1 eV in 8, in r²SCAN's first supercell, and by up to 1.3 eV (26% of that gap). This record's search had no such random structures.", "To scale any error here, 0.1 eV is 2.7% of this crystal's gap in HSE06. The tests and other runs of ours that the methods' notes cite mostly used earlier builds of the programs."], "on r²SCAN": ["The band edges are HSE06's, by our DFT code, 3.8 eV apart, with the top placed by VASP. Aligned by the mean electrostatic potential, HSE06's valence-band top lies 0.57 eV below r²SCAN's, and its conduction-band bottom 0.28 eV above r²SCAN's, whose gap is 2.92 eV with the supercell's settings. Unless it is said below, a deep level stays put while those edges move, so its depth changes by that edge's shift.", "The defect's levels aren't settled, since at a charge of −2 a run didn't finish or didn't settle.", "The study goes on without counting those runs of the defect, so none of the numbers below is settled.", "At a charge of 0, with two unpaired electrons and 84% of the atoms' spin on one Ni, it has 5 O at 1.99 to 2.95 Å, where Sr had 12 O at 2.53 to 3.03 Å (of which 7 O are now 2.91 to 3.65 Å away), and lies 0.9 Å off the site. At a charge of −1, with one unpaired electron and 84% of the atoms' spin on one Ni, it has 4 O at 1.93 to 2.13 Å, where Sr had 12 O at 2.53 to 3.03 Å (of which 8 O are now 3.17 to 4.23 Å away), and lies 1.4 Å off the site. At a charge of +1, with one unpaired electron and 73% of the atoms' spin on one Ni, it has 5 O at 1.91 to 1.99 Å, where Sr had 12 O at 2.53 to 3.03 Å (of which 7 O are now 3.18 to 3.72 Å away), and lies 1.1 Å off the site. At a charge of +2, it has 5 O at 1.82 to 1.91 Å, where Sr had 12 O at 2.53 to 3.03 Å (of which 7 O are now 3.17 to 3.75 Å away), and lies 1.2 Å off the site.", "Formation energy, not settled: 1.55 eV with the Fermi level in mid-gap (−0.20 eV at the valence-band top and 1.08 eV at the conduction-band bottom), under the conditions of growth that favour the defect most, with chemical potentials, counted from the elements at 0 K, of −1.31 eV for Ni and −6.16 eV for Sr, in equilibrium with solid NiO from the Materials Project and solid BiTaO₄ from the Materials Project. Where the energy is below zero, the defect would form until it had moved the Fermi level.", "Its luminescence isn't settled, since its levels aren't, so these numbers are only for information. The atoms then rearrange, by 14.5 amu^½ Å in mass-weighted distance, and give 0.83 eV to phonons, so the emission peaks at 1.58 eV. Of that relaxation, 0.29 eV is the correction for the cell's size, mostly for the ions' polarisation beyond it. The motion and its forces are only those within the cell. An atom moves by 1.5 Å or more, even to the nearest copy of the final structure. By the forces that set off that motion, the phonons' mean energy is 84 meV, and so the Huang–Rhys factor is 9.9. That makes the band 0.62 eV wide at half its height in the cold, and 0.64 eV at 300 K. The two states' parabolas cross 0.75 eV up, which is the classical barrier to capture without light. Any error in HSE06's gap passes into these energies.", "At a charge of −2 at least one starting structure didn't settle, or moved atoms too far out for this cell, and is left out. Where Ni has a partly filled d or f shell, its levels are less sure, since r²SCAN misplaces such a shell.", "The chemical potentials rest on energies at 0 K in r²SCAN, by our DFT code, of the elements, the host and any competing phases, each relaxed within its symmetry and searched for lower magnetic states in small cells. Those phases were picked from lists of known and predicted crystals by earlier calculations and learned potentials' estimates, so one may have been missed. Unmeasured cells that seem to be only the host with a little of the guest weren't counted.", "The formation energy depends only on the difference between the two chemical potentials, and other pairs may give the same.", "Only the nearest neighbours are listed, so longer bonds may be left out."], "on HSE06": ["The defect's levels aren't settled, since at a charge of −2 a run didn't finish or didn't settle. The study goes on without counting those runs of the defect, so none of the numbers below is settled.", "Our DFT code then relaxed the perfect cell and six of the defect's structures in HSE06, on the same lattice. The perfect cell's atoms moved by up to 0.07 Å, which gained 0.29 eV, and the defect's structures were given the same moves beforehand. The valence-band top and the gap of 3.76 eV are HSE06's by our DFT code for the crystal's own cell, whose atoms were relaxed likewise, but on a k-mesh and with its symmetry kept. That narrowed the gap by 0.01 eV.", "At each structure's end our DFT code searched for a lower electronic state, with the net spin free. The atoms were held in that search, so it can miss a state that is lower only once they have moved. For the states that count it found none more than 0.03 eV lower.", "Counting from the valence-band top, the study from r²SCAN's energies, in HSE06's gap of 3.77 eV on r²SCAN's structure, has (+2/+1) at 0.39 eV; (+1/0) at 1.36 eV; (0/−1) at 3.31 eV.", "At a charge of 0, with two unpaired electrons and 86% of the atoms' spin on one Ni, it has 5 O at 2.00 to 2.91 Å, where Sr had 12 O at 2.52 to 3.04 Å (of which 7 O are now 2.92 to 3.61 Å away), and lies 0.9 Å off the site. At a charge of +1, with one unpaired electron and 76% of the atoms' spin on one Ni, it has 5 O at 1.89 to 1.98 Å, where Sr had 12 O at 2.52 to 3.04 Å (of which 7 O are now 3.19 to 3.73 Å away), and lies 1.1 Å off the site. At a charge of −1, with one unpaired electron and 87% of the atoms' spin on one Ni, it has 4 O at 1.96 to 2.14 Å, where Sr had 12 O at 2.52 to 3.04 Å (of which 8 O are now 3.12 to 4.18 Å away), and lies 1.3 Å off the site.", "The defect's own relaxation in HSE06 gained 0.13 eV at +2, 0.04 eV at +1, 0.02 eV at 0, 0.04 eV at −1 and 0.10 eV at −2.", "Its luminescence isn't settled, since its levels aren't, so these numbers are only for information. Of that relaxation, 0.31 eV is the correction for the cell's size, mostly for the ions' polarisation beyond it. The motion and its forces are only those within the cell. An atom moves by 1.5 Å or more, even to the nearest copy of the final structure. By the forces that set off that motion, the phonons' mean energy is 83 meV, and so the Huang–Rhys factor is 14. That makes the band 0.72 eV wide at half its height in the cold, and 0.75 eV at 300 K. The two states' parabolas cross 0.66 eV up, which is the classical barrier to capture without light. Any error in HSE06's gap passes into these energies.", "At a charge of −2 at least one starting structure didn't settle, or moved atoms too far out for this cell, and is left out. Where Ni has a partly filled d or f shell, its levels are less sure, since its starting structures and spins come from semilocal functionals, and a hybrid too can misplace such a shell.", "Only the nearest neighbours are listed, so longer bonds may be left out."], "on DD-RSH-CAM": ["The defect's levels aren't settled, since at a charge of −2 a run didn't finish or didn't settle. The study goes on without counting those runs of the defect, so none of the numbers below is settled.", "Our DFT code then relaxed the perfect cell and six of the defect's structures in DD-RSH-CAM, on the same lattice. The perfect cell's atoms moved by up to 0.13 Å, which gained 1.07 eV, and the defect's structures were given the same moves beforehand. The valence-band top and the gap of 4.43 eV are DD-RSH-CAM's by our DFT code for the crystal's own cell, whose atoms were relaxed likewise, but on a k-mesh and with its symmetry kept. That narrowed the gap by 0.03 eV. DD-RSH-CAM's share of exact exchange falls from 100% at short range to 19% at long range, which is the inverse of the crystal's electronic permittivity, and is half way between at 0.3 Å. Where a band edge is made of d levels whose shell isn't full, DD-RSH-CAM's gap can be far too wide: by 1 to 3 eV in the monoxides from MnO to NiO (Liu et al., 2020, J. Phys.: Condens. Matter 32, 015502). In our tests it is 0.7 eV too wide in TiO₂, whose shell is empty, and in LiCoO₂, whose cobalt has no moment, it is 6.5 eV where HSE06 gives 4.2.", "At each structure's end our DFT code searched for a lower electronic state, with the net spin free. The atoms were held in that search, so it can miss a state that is lower only once they have moved. At a charge of −2 it found a state 0.12 eV lower, with a net moment of 0.0 μB, which isn't counted, since its own run didn't finish.", "Its levels in DD-RSH-CAM aren't settled, since not every run finished soundly.", "Counting from the valence-band top, the study from r²SCAN's energies, in HSE06's gap of 3.8 eV, has (+2/+1) at 0.39 eV; (+1/0) at 1.36 eV; (0/−1) at 3.31 eV.", "These further numbers aren't settled. A state at a charge of +2 isn't counted, since our DFT code's search led to an electronic state 0.45 eV lower, for which there is no sound result. If it is counted, then by DD-RSH-CAM's own states, at +2, +1, 0, −1 and −2, (+1/0) lies 0.38 eV above the valence-band top, and the uncounted state at a charge of +2 misses being stable by 0.76 eV."]}, "run_times": ["HSE06 single point, with a search for lower states, in our DFT code (112 atoms): 26 s on one H200.", "HSE06 relaxation, with a search for lower states, in our DFT code (112 atoms): 28 s on one H100.", "HSE06 band edges of the host in our DFT code (28 atoms): 61 s on 16 vCPUs (AMD EPYC).", "HSE06 relaxation of the host's own cell in our DFT code (28 atoms): 318 s on 8 vCPUs (AMD EPYC).", "HSE06 band edges of the host in our DFT code (28 atoms): 111 s on 8 vCPUs (AMD EPYC).", "HSE06 relaxation, with a search for lower states, in our DFT code, 6 runs (112 atoms): 3,615 to 9,911 s each on 8 vCPUs (AMD EPYC, Intel Xeon).", "HSE06 relaxation, with a search for lower states, in our DFT code, in which at least one calculation stopped for want of memory (112 atoms): 3,034 s on 8 vCPUs (AMD EPYC).", "DD-RSH-CAM single point, with a search for lower states, in our DFT code (112 atoms): 41 s on one H200.", "DD-RSH-CAM relaxation, with a search for lower states, in our DFT code (112 atoms): 42 s on one H100.", "DD-RSH-CAM band edges of the host in our DFT code (28 atoms): 129 s on 16 vCPUs (AMD EPYC).", "DD-RSH-CAM relaxation of the host's own cell in our DFT code (28 atoms): 524 s on 8 vCPUs (AMD EPYC).", "DD-RSH-CAM band edges of the host in our DFT code (28 atoms): 783 s on 8 vCPUs (Intel Xeon).", "DD-RSH-CAM relaxation, with a search for lower states, in our DFT code, in which at least one calculation stopped for want of memory, 3 runs (112 atoms): 4,922 to 41,255 s each on 8 vCPUs (AMD EPYC, Intel Xeon).", "a run of a supercell in our DFT code, with no result as it ran out of memory, 3 runs: 6,073 to 15,278 s each on 8 vCPUs (Intel Xeon).", "DD-RSH-CAM relaxation, with a search for lower states, in our DFT code, 3 runs (112 atoms): 2,153 to 4,175 s each on 32 vCPUs (AMD EPYC, Intel Xeon).", "HSE06 single point, with a search for lower states, in our DFT code (112 atoms): 1,562 s on 8 vCPUs (Intel Xeon)."]}